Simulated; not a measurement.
{"formula": "CaMnTi2O6", "space_group": "P4_2mc", "property": "refractive index and optical absorption", "method": {"name": "r²SCAN+U by independent particles, moved to HSE06's gap, without excitons, local fields, phonons or spin–orbit coupling", "program": "dft", "known_error": "We have no test on magnets, and in our tests on 54 other crystals with direct gaps over 1.2 eV, it missed the refractive index measured below the gap by 3% on average."}, "notes": ["In a magnet one shift for all transitions is crude, and those within an ion's own shell, which colour many such crystals, are missing.", "The onsets share the error of HSE06's gap. In our tests on 44 magnetic insulators of 3d metals, HSE06 missed the measured gap, mostly an edge of absorption, by 0.7 eV on average, and was usually too wide.", "The remaining notes are on the crystal's structure and ground state.", "The measured crystal that matches it was made under high pressure, and may be only metastable at normal pressure.", "In our tests on oxides of divalent Mn or Ni, the gap in r²SCAN with a U was mostly too narrow, by up to 1.8 eV.", "r²SCAN+U can choose the wrong magnetic order, or give one to a crystal that really has none."], "structure": {"cell": {"a": 7.526, "c": 7.628}, "sites": [["Ca", "2a", 0, 0, 0], ["Ca", "2b", 0.5, 0.5, 0.0525], ["Mn", "2c", 0, 0.5, 0.0225], ["Mn", "2c", 0, 0.5, 0.5809], ["Ti", "8f", 0.245, 0.2574, 0.285], ["O", "4d", 0.1943, 0, 0.7371], ["O", "4d", 0.2977, 0, 0.3314], ["O", "4e", 0.2093, 0.5, 0.2023], ["O", "4e", 0.3052, 0.5, 0.8063], ["O", "8f", 0.1975, 0.3026, 0.5208]], "relaxed_in": "r²SCAN+U (U = 1.7 eV on Mn and 1.4 eV on Ti)", "starting_structure": "a measured one from the Crystallography Open Database"}, "values": {"refractive_index_at_long_wavelengths": 2.28, "electronic_permittivity": 5.21, "refractive_index_at_589_nm": 2.39, "birefringence_at_long_wavelengths": 0.002, "birefringence_at_589_nm": 0.001, "abbe_number": 14, "onset_of_direct_absorption_at_1_per_μm_eV": 3.01, "onset_above_band_gap_eV": 0.45, "onset_of_direct_absorption_at_10_per_μm_eV": 3.85, "direct_absorption_at_589_nm_per_μm": 0, "efficiency_of_an_ideal_solar_cell_0.5_μm_thick_by_direct_absorption_percent": 3.8}, "ground_state": {"method": "r²SCAN+U", "program": "dft", "energy_above_hull_meV_per_atom": 14, "magnetic_order": "antiferromagnetic"}, "notes_on_the_results": {"notes": ["Every transition is moved up by 0.83 eV, which makes the least direct gap 2.83 eV, as in HSE06. The band gap in HSE06 is 2.56 eV, and without phonons nothing is absorbed between the two.", "The transition across r²SCAN+U's least direct gap, at Γ, is forbidden or nearly so: its Kane energy 2|p|²/m is under 0.01 eV. The first transition at that point whose mean Kane energy is 1 eV or more lies 1.25 eV higher.", "The polarisations' onsets lie close together: their spread, from where one reaches 1 per μm to where all do, is 0.06 eV.", "Up to 10 eV, the mean ε₂, smoothed, has peaks of 6.7 at 5.6 eV and 4.8 at 8.2 eV.", "Sunlight (AM1.5G) offers 5.5 mA/cm² above the band gap of 2.56 eV, of which a film 500 nm thick on a mirror, with no reflection at its front, absorbs 1.9 by direct transitions. With only the radiative loss of a perfect absorber with that gap, a film's efficiency would be 3.8%."]}, "run_times": {"this_property": ["HSE06 single point with band energies (40 atoms, 3×3×3 k-mesh, bands at 5 k-points, spin-polarised): 1.8 min on 32 vCPUs (AMD EPYC).", "r²SCAN+U single point with independent-particle optics, 2 runs (40 atoms, 5×5×5 k-mesh, spin-polarised): 3.2 min (1 k-point for the optics, 133 empty bands) and 47 min (182 empty bands) on 16 vCPUs (AMD EPYC).", "Together these used 14 vCPU-hours."]}}